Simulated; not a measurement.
{"formula": "CaIrAs", "space_group": "P2_13", "property": "optical response and colour of a metal", "method": {"name": "r²SCAN", "program": "dft", "known_error": "In our tests on 21 metals, its reflectance near 633 nm missed the measured one by 4 percentage points in the median, but by 19 to 28 in copper, TiN and AuAl₂, and in an earlier test by 38 in VN."}, "notes": ["The spectrum is that of independent particles, without local fields or spin–orbit coupling. The free electrons' damping isn't calculated, but taken as 0.1 eV. The transitions between bands are smeared by 0.1 eV, and their lifetimes, which would smooth peaks and dips, are left out.", "A reflectance is a flat surface's at normal incidence, and the colour is that of its mirror reflection in daylight. They and ε are means over polarisations. The film is free-standing and has that mean ε, and the sunlight is AM1.5G. The sphere is far smaller than the wavelength, and a value for a range is a mean over photon energy. The dip is the lowest clear local minimum from 390 to 750 nm, and its place is only rough.", "The lowest plasmon is taken as the first energy at which ε₁ rises through zero with an ε₂ under 2, or under 5 if that zero is sharp. The strongest peak of energy loss can lie far higher. Over 8 eV ε₁ often grazes zero, so the plasmon can be many eV wide, and another zero could have counted. Its energy hasn't been tested against measurement."], "structure": {"cell": {"a": 6.38}, "sites": [["Ca", "4a", 0.1131, 0.1131, 0.1131], ["Ir", "4a", 0.4246, 0.4246, 0.4246], ["As", "4a", 0.8247, 0.8247, 0.8247]], "relaxed_in": "r²SCAN", "starting_structure": "a calculated one from the Alexandria database"}, "values": {"unscreened_plasma_energy_of_free_electrons_eV": 2.67, "lowest_plasmon_eV": 13.42, "interband_onset_eV": null, "reflectance_percent": {"450 nm": 49, "550 nm": 56, "633 nm": 45, "650 nm": 44}, "permittivity_at_633_nm": {"ε1": 10, "ε2": 17}, "dip_in_reflectance": {"wavelength_nm": 670, "reflectance_percent": 43}, "interband_ε2": {"0.5 eV": 20, "0.75 eV": 23, "1 eV": 29, "1.25 eV": 25, "1.5 eV": 16, "2 eV": 18, "3 eV": 12, "5 eV": 4.8}, "colour_CIELAB": {"L*": 78, "a*": -7, "b*": 4, "C*": 8}, "sunlight_absorbed_by_an_opaque_piece_percent": 49, "daylight_through_a_10_nm_film_percent": 22, "absorption_of_a_small_sphere_in_water_um2_per_um3": {"400 to 700 nm": 16, "700 to 1350 nm": 6.2}, "mean_interband_ε2_from_800_to_2500_nm": 24}, "ground_state": {"method": "r²SCAN", "program": "dft", "energy_above_hull_meV_per_atom": 34, "magnetic_order": "none"}, "notes_on_the_results": {"notes": ["The mean ε₁ first rises through zero at 0.49 eV, but with an ε₂ of 26 that is too damped to count as a plasmon. The lowest zero that is sharp, or has little loss, is the plasmon at 13.42 eV.", "Up to 8 eV, the mean ε₂ of the transitions between bands has local peaks of 29 at 1.0 eV, 25 at 2.2 eV and 6.3 at 6.0 eV. It is already over 1 at 0.3 eV, the lowest energy that is looked at, so no onset is given. A clear window, in which it stays under 1 just above the plasmon, is looked for only where the plasmon lies under 5 eV.", "Between 0.5 and 5 eV, a small sphere of it in water absorbs with its most prominent peak at 4.04 eV, where its cross-section for each volume is 60 μm² per μm³ and ε is −0.30 + 5.2i. The sphere's plasmon needs ε₁ near −3.5 and a small ε₂."]}, "run_times": {"this_property": ["r²SCAN single point with independent-particle optics (12 atoms, 250 k-points, 199 bands, k·p interpolation between the k-points): 2.5 min on 4 vCPUs (Intel Xeon)."]}}